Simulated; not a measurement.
{"material": "amorphous B₀.₉Pr₀.₁O₁.₅ on GaN", "family": "amorphous insulators on GaN and silicon carbide", "design": {"channel": "GaN", "host": "B", "guest": "Pr", "share": 0.1, "nitrogen": 0}, "what": "one periodic stack of amorphous B₀.₉Pr₀.₁O₁.₅ and GaN(0001), with two interfaces", "formula": "Ga120Pr5B47H18N120O87", "method": "Quenched from the melt with the learned potential PET-MAD, and partly relaxed in r²SCAN (our DFT code) with the channel's inner planes held. The barriers use this stack's line-up, HSE06 edges for the channel, and dielectric-dependent PBE0 edges for the vibrating glass. The channel is two mirrored halves, whose backs are capped with hydrogen and face each other across a gap.", "check_against_measurements": {"summary": "Barriers for holes were compared with 18 photoemission values from three groups, mostly of simple oxides on GaN. A change of insulator within one group's values was 0.63 eV off, against 1.03 eV for predicting no change, but among the metal oxides alone it was hardly better than predicting no change. Barriers for electrons failed the same check (1.6 eV off, no better than no change), and oxynitrides, the interface's own dipole and the other properties are unchecked.", "properties": {"barrier for holes": {"bar": "missed, with an error in a change of 0.63 eV, where 0.5 was allowed and predicting no change gives 1.03", "least_change_taken_as_resolved": "0.65 eV"}}, "failed": {"barrier for electrons": "an error in a change of 1.63 eV, against a bar of 0.50 and 1.60 for predicting no change"}}, "known_limit": "Against 12 measured cases on GaN and SiC, ten of this method's conduction edges were within about 0.8 eV, as often high as low. MgO's was about 3 eV too low, and that of an oxide of Al and Ti 1.5 eV too high. So a change in the barrier for electrons between insulators was no better than predicting none. Where our DFT code holds a lanthanide's 4f shell in the core, it uses pslibrary's PAW files with an added f projector. That projector was set by agreement with VASP, so a repeat in VASP isn't wholly independent.", "caveats": ["The learned potential treated Pr as La. DFT has Pr with its 4f shell in the core, so the edges leave out any 4f levels.", "By our own rule, a cell is partly crystallised if its cations' strongest Bragg peak is over half a perfect crystal's. Glassy ones have 0.15 to 0.4 of it, and some lie between.", "The hybrid's gaps of these glasses can miss those of real films by about 2 eV either way. Silica's is 9.9 eV against a measured 8.9 (Afanas'ev and Stesmans, 2000), and MgO's barriers on GaN are 2.3 eV for holes and 0.1 for electrons, against a measured 1.2 and 2.8 (Supardan and colleagues, 2019)."], "quench_ps": 13.8, "partly_crystallised": false, "strongest_bragg_peak_of_the_cations": 0.213, "barriers_ev": {"electrons": 4.81, "holes": 1.125}, "r2scan_gap_at_one_k_point_ev": 0.314, "largest_force_left_ev_angstrom": 0.931, "structure_from_learned_potential": {"lattice_angstrom": [[9.567, 5.524, 0.0], [-9.567, 5.524, 0.0], [0.0, 0.0, 47.664]], "sites_fractional": [["Ga", 0.0038, 0.4988, 0.5883], ["Ga", 0.1647, 0.8298, 0.5891], ["Ga", 0.0067, 0.9997, 0.5889], ["Ga", 0.1669, 0.3316, 0.5885], ["Ga", 0.3362, 0.6622, 0.5891], ["Ga", 0.3374, 0.1625, 0.5903], ["Ga", 0.4963, 0.4982, 0.588], ["Ga", 0.6711, 0.8337, 0.5848], ["Ga", 0.4958, 0.9974, 0.5884], ["Ga", 0.669, 0.3297, 0.5859], ["Ga", 0.8265, 0.6521, 0.5886], ["Ga", 0.8286, 0.1657, 0.5858], ["N", 0.1713, 0.6655, 0.5758], ["N", 0.3283, 0.9944, 0.5746], ["N", 0.1726, 0.1673, 0.5759], ["N", 0.331, 0.497, 0.5739], ["N", 0.5031, 0.8329, 0.576], ["N", 0.5023, 0.3338, 0.5759], ["N", 0.6666, 0.6654, 0.5753], ["N", 0.8381, 0.0005, 0.5758], ["N", 0.6589, 0.1607, 0.5731], ["N", 0.8367, 0.4944, 0.5738], ["N", 0.9935, 0.8233, 0.5761], ["N", 0.9992, 0.3303, 0.5749], ["Ga", 0.1675, 0.6668, 0.5346], ["Ga", 0.3323, 0.9995, 0.5342], ["Ga", 0.1684, 0.1674, 0.5347], ["Ga", 0.3327, 0.4997, 0.5338], ["Ga", 0.4993, 0.8333, 0.5341], ["Ga", 0.4995, 0.3329, 0.5344], ["Ga", 0.6667, 0.6656, 0.5337], ["Ga", 0.8351, 0.0006, 0.5337], ["Ga", 0.6649, 0.1658, 0.533], ["Ga", 0.8343, 0.4995, 0.5335], ["Ga", 0.9994, 0.8315, 0.5347], ["Ga", 0.0009, 0.334, 0.534], ["N", 0.0, 0.5, 0.5207], ["N", 0.1667, 0.8333, 0.5207], ["N", 0.0, 0.0, 0.5207], ["N", 0.1667, 0.3333, 0.5207], ["N", 0.3333, 0.6667, 0.5207], ["N", 0.3333, 0.1667, 0.5207], ["N", 0.5, 0.5, 0.5207], ["N", 0.6667, 0.8333, 0.5207], ["N", 0.5, 0.0, 0.5207], ["N", 0.6667, 0.3333, 0.5207], ["N", 0.8333, 0.6667, 0.5207], ["N", 0.8333, 0.1667, 0.5207], ["Ga", 0.0, 0.5, 0.4797], ["Ga", 0.1667, 0.8333, 0.4797], ["Ga", 0.0, 0.0, 0.4797], ["Ga", 0.1667, 0.3333, 0.4797], ["Ga", 0.3333, 0.6667, 0.4797], ["Ga", 0.3333, 0.1667, 0.4797], ["Ga", 0.5, 0.5, 0.4797], ["Ga", 0.6667, 0.8333, 0.4797], ["Ga", 0.5, 0.0, 0.4797], ["Ga", 0.6667, 0.3333, 0.4797], ["Ga", 0.8333, 0.6667, 0.4797], ["Ga", 0.8333, 0.1667, 0.4797], ["N", 0.1667, 0.6667, 0.4662], ["N", 0.3333, 1.0, 0.4662], ["N", 0.1667, 0.1667, 0.4662], ["N", 0.3333, 0.5, 0.4662], ["N", 0.5, 0.8333, 0.4662], ["N", 0.5, 0.3333, 0.4662], ["N", 0.6667, 0.6667, 0.4662], ["N", 0.8333, 1.0, 0.4662], ["N", 0.6667, 0.1667, 0.4662], ["N", 0.8333, 0.5, 0.4662], ["N", 0.0, 0.8333, 0.4662], ["N", 1.0, 0.3333, 0.4662], ["Ga", 0.1667, 0.6667, 0.4252], ["Ga", 0.3333, 1.0, 0.4252], ["Ga", 0.1667, 0.1667, 0.4252], ["Ga", 0.3333, 0.5, 0.4252], ["Ga", 0.5, 0.8333, 0.4252], ["Ga", 0.5, 0.3333, 0.4252], ["Ga", 0.6667, 0.6667, 0.4252], ["Ga", 0.8333, 1.0, 0.4252], ["Ga", 0.6667, 0.1667, 0.4252], ["Ga", 0.8333, 0.5, 0.4252], ["Ga", 0.0, 0.8333, 0.4252], ["Ga", 1.0, 0.3333, 0.4252], ["N", 0.0, 0.5, 0.4118], ["N", 0.1667, 0.8333, 0.4118], ["N", 0.0, 0.0, 0.4118], ["N", 0.1667, 0.3333, 0.4118], ["N", 0.3333, 0.6667, 0.4118], ["N", 0.3333, 0.1667, 0.4118], ["N", 0.5, 0.5, 0.4118], ["N", 0.6667, 0.8333, 0.4118], ["N", 0.5, 0.0, 0.4118], ["N", 0.6667, 0.3333, 0.4118], ["N", 0.8333, 0.6667, 0.4118], ["N", 0.8333, 0.1667, 0.4118], ["Ga", 0.0, 0.5, 0.3707], ["Ga", 0.1667, 0.8333, 0.3707], ["Ga", 0.0, 0.0, 0.3707], ["Ga", 0.1667, 0.3333, 0.3707], ["Ga", 0.3333, 0.6667, 0.3707], ["Ga", 0.3333, 0.1667, 0.3707], ["Ga", 0.5, 0.5, 0.3707], ["Ga", 0.6667, 0.8333, 0.3707], ["Ga", 0.5, 0.0, 0.3707], ["Ga", 0.6667, 0.3333, 0.3707], ["Ga", 0.8333, 0.6667, 0.3707], ["Ga", 0.8333, 0.1667, 0.3707], ["N", 0.1667, 0.6667, 0.3573], ["N", 0.3333, 1.0, 0.3573], ["N", 0.1667, 0.1667, 0.3573], ["N", 0.3333, 0.5, 0.3573], ["N", 0.5, 0.8333, 0.3573], ["N", 0.5, 0.3333, 0.3573], ["N", 0.6667, 0.6667, 0.3573], ["N", 0.8333, 1.0, 0.3573], ["N", 0.6667, 0.1667, 0.3573], ["N", 0.8333, 0.5, 0.3573], ["N", 0.0, 0.8333, 0.3573], ["N", 1.0, 0.3333, 0.3573], ["H", 0.3333, 1.0, 0.3359], ["H", 0.1667, 0.1667, 0.3359], ["H", 0.3333, 0.5, 0.3359], ["H", 0.5, 0.8333, 0.3359], ["H", 0.6667, 0.6667, 0.3359], ["H", 0.6667, 0.1667, 0.3359], ["H", 0.8333, 0.5, 0.3359], ["H", 0.0, 0.8333, 0.3359], ["H", 1.0, 0.3333, 0.3359], ["Ga", 0.001, 0.503, 1.0], ["Ga", 0.171, 0.832, 0.0027], ["Ga", 0.0023, 0.9982, 0.9991], ["Ga", 0.1725, 0.3301, 0.9984], ["Ga", 0.3307, 0.662, 0.0014], ["Ga", 0.3337, 0.1706, 0.0019], ["Ga", 0.5021, 0.5028, 0.9988], ["Ga", 0.6611, 0.8289, 0.9995], ["Ga", 0.4939, 0.9969, 0.0004], ["Ga", 0.6642, 0.3315, 0.9979], ["Ga", 0.8336, 0.6639, 0.0061], ["Ga", 0.8324, 0.1654, 0.0058], ["N", 0.1658, 0.665, 0.0161], ["N", 0.3317, 0.0027, 0.0146], ["N", 0.1627, 0.1624, 0.0145], ["N", 0.3338, 0.497, 0.0135], ["N", 0.4968, 0.8324, 0.0137], ["N", 0.5033, 0.3379, 0.0134], ["N", 0.6694, 0.668, 0.0142], ["N", 0.8319, 0.9965, 0.0121], ["N", 0.6639, 0.1634, 0.0131], ["N", 0.8315, 0.4958, 0.0134], ["N", 0.0015, 0.8311, 0.0131], ["N", 0.0025, 0.3336, 0.0114], ["Ga", 0.1671, 0.6665, 0.0556], ["Ga", 0.3334, 0.0008, 0.0552], ["Ga", 0.1664, 0.1665, 0.0547], ["Ga", 0.3336, 0.4994, 0.0543], ["Ga", 0.499, 0.8331, 0.0545], ["Ga", 0.5008, 0.3348, 0.0542], ["Ga", 0.6653, 0.6663, 0.0552], ["Ga", 0.8331, 0.9979, 0.0546], ["Ga", 0.6646, 0.1663, 0.0548], ["Ga", 0.8329, 0.4979, 0.0549], ["Ga", 0.0015, 0.8344, 0.0551], ["Ga", 0.0028, 0.3352, 0.0544], ["N", 0.0, 0.5, 0.0679], ["N", 0.1667, 0.8333, 0.0679], ["N", 0.0, 0.0, 0.0679], ["N", 0.1667, 0.3333, 0.0679], ["N", 0.3333, 0.6667, 0.0679], ["N", 0.3333, 0.1667, 0.0679], ["N", 0.5, 0.5, 0.0679], ["N", 0.6667, 0.8333, 0.0679], ["N", 0.5, 0.0, 0.0679], ["N", 0.6667, 0.3333, 0.0679], ["N", 0.8333, 0.6667, 0.0679], ["N", 0.8333, 0.1667, 0.0679], ["Ga", 0.0, 0.5, 0.109], ["Ga", 0.1667, 0.8333, 0.109], ["Ga", 0.0, 0.0, 0.109], ["Ga", 0.1667, 0.3333, 0.109], ["Ga", 0.3333, 0.6667, 0.109], ["Ga", 0.3333, 0.1667, 0.109], ["Ga", 0.5, 0.5, 0.109], ["Ga", 0.6667, 0.8333, 0.109], ["Ga", 0.5, 0.0, 0.109], ["Ga", 0.6667, 0.3333, 0.109], ["Ga", 0.8333, 0.6667, 0.109], ["Ga", 0.8333, 0.1667, 0.109], ["N", 0.1667, 0.6667, 0.1224], ["N", 0.3333, 1.0, 0.1224], ["N", 0.1667, 0.1667, 0.1224], ["N", 0.3333, 0.5, 0.1224], ["N", 0.5, 0.8333, 0.1224], ["N", 0.5, 0.3333, 0.1224], ["N", 0.6667, 0.6667, 0.1224], ["N", 0.8333, 1.0, 0.1224], ["N", 0.6667, 0.1667, 0.1224], ["N", 0.8333, 0.5, 0.1224], ["N", 0.0, 0.8333, 0.1224], ["N", 1.0, 0.3333, 0.1224], ["Ga", 0.1667, 0.6667, 0.1635], ["Ga", 0.3333, 1.0, 0.1635], ["Ga", 0.1667, 0.1667, 0.1635], ["Ga", 0.3333, 0.5, 0.1635], ["Ga", 0.5, 0.8333, 0.1635], ["Ga", 0.5, 0.3333, 0.1635], ["Ga", 0.6667, 0.6667, 0.1635], ["Ga", 0.8333, 1.0, 0.1635], ["Ga", 0.6667, 0.1667, 0.1635], ["Ga", 0.8333, 0.5, 0.1635], ["Ga", 0.0, 0.8333, 0.1635], ["Ga", 1.0, 0.3333, 0.1635], ["N", 0.0, 0.5, 0.1769], ["N", 0.1667, 0.8333, 0.1769], ["N", 0.0, 0.0, 0.1769], ["N", 0.1667, 0.3333, 0.1769], ["N", 0.3333, 0.6667, 0.1769], ["N", 0.3333, 0.1667, 0.1769], ["N", 0.5, 0.5, 0.1769], ["N", 0.6667, 0.8333, 0.1769], ["N", 0.5, 0.0, 0.1769], ["N", 0.6667, 0.3333, 0.1769], ["N", 0.8333, 0.6667, 0.1769], ["N", 0.8333, 0.1667, 0.1769], ["Ga", 0.0, 0.5, 0.218], ["Ga", 0.1667, 0.8333, 0.218], ["Ga", 0.0, 0.0, 0.218], ["Ga", 0.1667, 0.3333, 0.218], ["Ga", 0.3333, 0.6667, 0.218], ["Ga", 0.3333, 0.1667, 0.218], ["Ga", 0.5, 0.5, 0.218], ["Ga", 0.6667, 0.8333, 0.218], ["Ga", 0.5, 0.0, 0.218], ["Ga", 0.6667, 0.3333, 0.218], ["Ga", 0.8333, 0.6667, 0.218], ["Ga", 0.8333, 0.1667, 0.218], ["N", 0.1667, 0.6667, 0.2314], ["N", 0.3333, 1.0, 0.2314], ["N", 0.1667, 0.1667, 0.2314], ["N", 0.3333, 0.5, 0.2314], ["N", 0.5, 0.8333, 0.2314], ["N", 0.5, 0.3333, 0.2314], ["N", 0.6667, 0.6667, 0.2314], ["N", 0.8333, 1.0, 0.2314], ["N", 0.6667, 0.1667, 0.2314], ["N", 0.8333, 0.5, 0.2314], ["N", 0.0, 0.8333, 0.2314], ["N", 1.0, 0.3333, 0.2314], ["H", 0.3333, 1.0, 0.2528], ["H", 0.1667, 0.1667, 0.2528], ["H", 0.3333, 0.5, 0.2528], ["H", 0.5, 0.8333, 0.2528], ["H", 0.6667, 0.6667, 0.2528], ["H", 0.6667, 0.1667, 0.2528], ["H", 0.8333, 0.5, 0.2528], ["H", 0.0, 0.8333, 0.2528], ["H", 1.0, 0.3333, 0.2528], ["B", 0.7718, 0.029, 0.8526], ["B", 0.0857, 0.9496, 0.7478], ["O", 0.2649, 0.7987, 0.729], ["Pr", 0.6681, 0.1756, 0.7321], ["O", 0.4114, 0.5663, 0.6676], ["O", 0.6239, 0.851, 0.6552], ["B", 0.0277, 0.4079, 0.8371], ["B", 0.4, 0.1141, 0.6919], ["O", 0.4694, 0.9888, 0.6267], ["O", 0.2573, 0.2157, 0.9212], ["O", 0.9838, 0.6024, 0.7983], ["O", 0.1143, 0.548, 0.8334], ["O", 0.1732, 0.3611, 0.6262], ["Pr", 0.6842, 0.2112, 0.8093], ["B", 0.0193, 0.2018, 0.8656], ["O", 0.3289, 0.8716, 0.9216], ["B", 0.0658, 0.5453, 0.6513], ["B", 0.9999, 0.9341, 0.9361], ["O", 0.2084, 0.8082, 0.9636], ["O", 0.4214, 0.3289, 0.8568], ["O", 0.9976, 0.8151, 0.6588], ["B", 0.5225, 0.8765, 0.8599], ["B", 0.9618, 0.8958, 0.6413], ["O", 0.5774, 0.2354, 0.8514], ["O", 0.4414, 0.2367, 0.8135], ["O", 0.8794, 0.1756, 0.7019], ["O", 0.2578, 0.2193, 0.7842], ["O", 0.3401, 0.1954, 0.9638], ["O", 0.762, 0.0806, 0.8283], ["O", 0.0115, 0.7728, 0.8866], ["O", 0.0473, 0.6381, 0.7497], ["O", 0.126, 0.2181, 0.8833], ["Pr", 0.8558, 0.6706, 0.7056], ["O", 0.2822, 0.1322, 0.6942], ["B", 0.9332, 0.7164, 0.9095], ["O", 0.4332, 0.6914, 0.7178], ["B", 0.7568, 0.2434, 0.6379], ["O", 0.985, 0.2231, 0.6569], ["O", 0.8481, 0.2323, 0.7663], ["O", 0.4773, 0.5097, 0.6254], ["B", 0.0941, 0.3487, 0.6482], ["O", 0.5843, 0.9341, 0.714], ["B", 0.543, 0.6726, 0.9502], ["O", 0.453, 0.9949, 0.9627], ["B", 0.1796, 0.6736, 0.7428], ["O", 0.1702, 0.8121, 0.6273], ["O", 0.8231, 0.5748, 0.7614], ["Pr", 0.5245, 0.2221, 0.9262], ["B", 0.6587, 0.3637, 0.6897], ["O", 0.8258, 0.5768, 0.9092], ["O", 0.3672, 0.6566, 0.6273], ["O", 0.487, 0.6681, 0.9238], ["O", 0.1127, 0.4659, 0.6638], ["O", 0.2704, 0.3374, 0.6827], ["B", 0.5335, 0.6258, 0.9021], ["O", 0.6578, 0.9193, 0.8662], ["O", 0.3564, 0.8342, 0.7916], ["B", 0.4898, 0.4854, 0.7324], ["B", 0.3662, 0.8604, 0.8198], ["B", 0.3448, 0.5874, 0.7369], ["O", 0.0826, 0.6623, 0.6665], ["O", 0.9957, 0.5082, 0.6267], ["B", 0.6887, 0.46, 0.7591], ["O", 0.5493, 0.0567, 0.9063], ["O", 0.7412, 0.7644, 0.6848], ["B", 0.4825, 0.4265, 0.8767], ["B", 0.9855, 0.5518, 0.8259], ["O", 0.5999, 0.5027, 0.7474], ["B", 0.5185, 0.8233, 0.7305], ["B", 0.967, 0.2304, 0.7648], ["B", 0.7015, 0.5589, 0.9011], ["O", 0.2759, 0.6349, 0.9642], ["O", 0.895, 0.0825, 0.8678], ["O", 0.8254, 0.862, 0.6389], ["B", 0.1812, 0.9328, 0.8305], ["O", 0.0377, 0.2107, 0.7865], ["B", 0.726, 0.8211, 0.6612], ["O", 0.4263, 0.8404, 0.8809], ["B", 0.4833, 0.2636, 0.8419], ["B", 0.3942, 0.4578, 0.6844], ["B", 0.2144, 0.2021, 0.6928], ["B", 0.4098, 0.0599, 0.6393], ["B", 0.2569, 0.238, 0.9499], ["O", 0.2234, 0.5784, 0.7458], ["O", 0.4009, 0.0329, 0.7168], ["O", 0.6202, 0.7997, 0.9627], ["O", 0.6755, 0.6672, 0.9016], ["B", 0.9514, 0.5991, 0.7715], ["O", 0.7536, 0.4105, 0.7105], ["O", 0.2809, 0.8947, 0.8339], ["O", 0.0585, 0.9965, 0.6251], ["O", 0.2206, 0.9717, 0.7504], ["O", 0.5174, 0.5473, 0.9617], ["B", 0.414, 0.5708, 0.6383], ["O", 0.0522, 0.8529, 0.841], ["O", 0.0114, 0.9918, 0.9617], ["B", 0.1158, 0.1509, 0.7784], ["O", 0.0392, 0.2477, 0.7392], ["O", 0.9412, 0.608, 0.8484], ["B", 0.8831, 0.2129, 0.6744], ["O", 0.9952, 0.8574, 0.7296], ["O", 0.1899, 0.2995, 0.9615], ["O", 0.0477, 0.0249, 0.765], ["O", 0.9506, 0.7924, 0.9336], ["O", 0.479, 0.8647, 0.8326], ["O", 0.8988, 0.3905, 0.8279], ["O", 0.3788, 0.4902, 0.7446], ["O", 0.78, 0.1598, 0.6221], ["B", 0.3048, 0.1708, 0.805], ["O", 0.7052, 0.3311, 0.6269], ["B", 0.3391, 0.8962, 0.9491], ["B", 0.1679, 0.6584, 0.9614], ["O", 0.0547, 0.3139, 0.8489], ["O", 0.4483, 0.5262, 0.8828], ["B", 0.4758, 0.8998, 0.7751], ["O", 0.2056, 0.0549, 0.8189], ["O", 0.508, 0.8139, 0.7593], ["O", 0.6942, 0.4571, 0.6669], ["O", 0.3887, 0.0261, 0.6677], ["O", 0.548, 0.0391, 0.7725], ["O", 0.0304, 0.5669, 0.9636], ["B", 0.444, 0.927, 0.9026], ["B", 0.0011, 0.7383, 0.8583], ["B", 0.2903, 0.9352, 0.7321], ["O", 0.5923, 0.4279, 0.8932], ["O", 0.7646, 0.5743, 0.6239], ["Pr", 0.4291, 0.8196, 0.6717], ["O", 0.0335, 0.0159, 0.9126], ["O", 0.6684, 0.3183, 0.961], ["O", 0.0765, 0.1387, 0.7006], ["B", 0.1333, 0.1478, 0.9054], ["O", 0.539, 0.2389, 0.6918], ["O", 0.6514, 0.3308, 0.7667], ["B", 0.7231, 0.4608, 0.6393], ["B", 0.0013, 0.187, 0.7141], ["B", 0.0856, 0.7684, 0.6495], ["O", 0.7833, 0.2473, 0.6663], ["O", 0.4943, 0.475, 0.7037], ["O", 0.3823, 0.1534, 0.627]]}, "structure_after_r2scan": {"lattice_angstrom": [[9.567, 5.524, 0.0], [-9.567, 5.524, 0.0], [0.0, 0.0, 47.664]], "sites_fractional": [["Ga", 0.0026, 0.5035, 0.5887], ["Ga", 0.1647, 0.8335, 0.5884], ["Ga", 0.006, 0.0032, 0.5898], ["Ga", 0.1656, 0.3339, 0.5884], ["Ga", 0.334, 0.6655, 0.5884], ["Ga", 0.3364, 0.1658, 0.5909], ["Ga", 0.4964, 0.5033, 0.5882], ["Ga", 0.663, 0.8393, 0.5959], ["Ga", 0.4944, 0.0006, 0.5884], ["Ga", 0.6683, 0.3343, 0.5869], ["Ga", 0.8244, 0.6591, 0.5881], ["Ga", 0.8285, 0.1702, 0.5868], ["N", 0.1692, 0.6682, 0.5752], ["N", 0.3287, 0.999, 0.5746], ["N", 0.172, 0.17, 0.5758], ["N", 0.3294, 0.4992, 0.5739], ["N", 0.502, 0.8365, 0.5768], ["N", 0.5019, 0.3376, 0.5762], ["N", 0.6639, 0.6748, 0.5769], ["N", 0.8333, 0.0011, 0.5783], ["N", 0.6587, 0.1653, 0.5737], ["N", 0.8351, 0.4984, 0.5741], ["N", 0.9937, 0.8279, 0.576], ["N", 0.9986, 0.3346, 0.5751], ["Ga", 0.1673, 0.6669, 0.5344], ["Ga", 0.3327, 0.0002, 0.5343], ["Ga", 0.1682, 0.1675, 0.5349], ["Ga", 0.3325, 0.4998, 0.5339], ["Ga", 0.5015, 0.8339, 0.5353], ["Ga", 0.4996, 0.3336, 0.5348], ["Ga", 0.6662, 0.6691, 0.5354], ["Ga", 0.8324, 0.9984, 0.5358], ["Ga", 0.6649, 0.1664, 0.5335], ["Ga", 0.8341, 0.4999, 0.5338], ["Ga", 0.9992, 0.8323, 0.5348], ["Ga", 0.0004, 0.3342, 0.5343], ["N", 0.0, 0.5, 0.5207], ["N", 0.1667, 0.8333, 0.5207], ["N", 0.0, 0.0, 0.5207], ["N", 0.1667, 0.3333, 0.5207], ["N", 0.3333, 0.6667, 0.5207], ["N", 0.3333, 0.1667, 0.5207], ["N", 0.5, 0.5, 0.5207], ["N", 0.6667, 0.8333, 0.5207], ["N", 0.5, 0.0, 0.5207], ["N", 0.6667, 0.3333, 0.5207], ["N", 0.8333, 0.6667, 0.5207], ["N", 0.8333, 0.1667, 0.5207], ["Ga", 0.0, 0.5, 0.4797], ["Ga", 0.1667, 0.8333, 0.4797], ["Ga", 0.0, 0.0, 0.4797], ["Ga", 0.1667, 0.3333, 0.4797], ["Ga", 0.3333, 0.6667, 0.4797], ["Ga", 0.3333, 0.1667, 0.4797], ["Ga", 0.5, 0.5, 0.4797], ["Ga", 0.6667, 0.8333, 0.4797], ["Ga", 0.5, 0.0, 0.4797], ["Ga", 0.6667, 0.3333, 0.4797], ["Ga", 0.8333, 0.6667, 0.4797], ["Ga", 0.8333, 0.1667, 0.4797], ["N", 0.1667, 0.6667, 0.4662], ["N", 0.3333, 1.0, 0.4662], ["N", 0.1667, 0.1667, 0.4662], ["N", 0.3333, 0.5, 0.4662], ["N", 0.5, 0.8333, 0.4662], ["N", 0.5, 0.3333, 0.4662], ["N", 0.6667, 0.6667, 0.4662], ["N", 0.8333, 1.0, 0.4662], ["N", 0.6667, 0.1667, 0.4662], ["N", 0.8333, 0.5, 0.4662], ["N", 0.0, 0.8333, 0.4662], ["N", 1.0, 0.3333, 0.4662], ["Ga", 0.1667, 0.6667, 0.4252], ["Ga", 0.3333, 1.0, 0.4252], ["Ga", 0.1667, 0.1667, 0.4252], ["Ga", 0.3333, 0.5, 0.4252], ["Ga", 0.5, 0.8333, 0.4252], ["Ga", 0.5, 0.3333, 0.4252], ["Ga", 0.6667, 0.6667, 0.4252], ["Ga", 0.8333, 1.0, 0.4252], ["Ga", 0.6667, 0.1667, 0.4252], ["Ga", 0.8333, 0.5, 0.4252], ["Ga", 0.0, 0.8333, 0.4252], ["Ga", 1.0, 0.3333, 0.4252], ["N", 0.0, 0.5, 0.4118], ["N", 0.1667, 0.8333, 0.4118], ["N", 0.0, 0.0, 0.4118], ["N", 0.1667, 0.3333, 0.4118], ["N", 0.3333, 0.6667, 0.4118], ["N", 0.3333, 0.1667, 0.4118], ["N", 0.5, 0.5, 0.4118], ["N", 0.6667, 0.8333, 0.4118], ["N", 0.5, 0.0, 0.4118], ["N", 0.6667, 0.3333, 0.4118], ["N", 0.8333, 0.6667, 0.4118], ["N", 0.8333, 0.1667, 0.4118], ["Ga", 0.0, 0.5, 0.3707], ["Ga", 0.1667, 0.8333, 0.3707], ["Ga", 0.0, 0.0, 0.3707], ["Ga", 0.1667, 0.3333, 0.3707], ["Ga", 0.3333, 0.6667, 0.3707], ["Ga", 0.3333, 0.1667, 0.3707], ["Ga", 0.5, 0.5, 0.3707], ["Ga", 0.6667, 0.8333, 0.3707], ["Ga", 0.5, 0.0, 0.3707], ["Ga", 0.6667, 0.3333, 0.3707], ["Ga", 0.8333, 0.6667, 0.3707], ["Ga", 0.8333, 0.1667, 0.3707], ["N", 0.1667, 0.6667, 0.3573], ["N", 0.3333, 1.0, 0.3573], ["N", 0.1667, 0.1667, 0.3573], ["N", 0.3333, 0.5, 0.3573], ["N", 0.5, 0.8333, 0.3573], ["N", 0.5, 0.3333, 0.3573], ["N", 0.6667, 0.6667, 0.3573], ["N", 0.8333, 1.0, 0.3573], ["N", 0.6667, 0.1667, 0.3573], ["N", 0.8333, 0.5, 0.3573], ["N", 0.0, 0.8333, 0.3573], ["N", 1.0, 0.3333, 0.3573], ["H", 0.3333, 1.0, 0.3359], ["H", 0.1667, 0.1667, 0.3359], ["H", 0.3333, 0.5, 0.3359], ["H", 0.5, 0.8333, 0.3359], ["H", 0.6667, 0.6667, 0.3359], ["H", 0.6667, 0.1667, 0.3359], ["H", 0.8333, 0.5, 0.3359], ["H", 0.0, 0.8333, 0.3359], ["H", 1.0, 0.3333, 0.3359], ["Ga", 0.0002, 0.5036, 0.9995], ["Ga", 0.172, 0.8326, 0.0016], ["Ga", 0.0022, 0.9992, 0.9985], ["Ga", 0.1724, 0.3311, 0.9979], ["Ga", 0.33, 0.6616, 0.0011], ["Ga", 0.3337, 0.1713, 0.0015], ["Ga", 0.5021, 0.5022, 0.9983], ["Ga", 0.6597, 0.8278, 0.9988], ["Ga", 0.4944, 0.9984, 0.9992], ["Ga", 0.6634, 0.3315, 0.9972], ["Ga", 0.8336, 0.6641, 0.0049], ["Ga", 0.8319, 0.1658, 0.0051], ["N", 0.1655, 0.6659, 0.0159], ["N", 0.332, 0.0031, 0.0141], ["N", 0.1626, 0.1632, 0.0143], ["N", 0.3342, 0.4973, 0.0135], ["N", 0.4964, 0.8332, 0.0133], ["N", 0.503, 0.338, 0.0135], ["N", 0.6696, 0.668, 0.0139], ["N", 0.8313, 0.9963, 0.0118], ["N", 0.6637, 0.1633, 0.013], ["N", 0.8314, 0.4962, 0.0132], ["N", 0.0021, 0.8317, 0.0126], ["N", 0.0025, 0.3343, 0.0112], ["Ga", 0.167, 0.6667, 0.0554], ["Ga", 0.3334, 0.0009, 0.0547], ["Ga", 0.1665, 0.1667, 0.0544], ["Ga", 0.3336, 0.4993, 0.0541], ["Ga", 0.4989, 0.8334, 0.0541], ["Ga", 0.5009, 0.3349, 0.054], ["Ga", 0.6654, 0.6662, 0.0548], ["Ga", 0.8329, 0.9978, 0.0542], ["Ga", 0.6644, 0.1661, 0.0545], ["Ga", 0.8328, 0.4981, 0.0545], ["Ga", 0.0015, 0.8342, 0.0546], ["Ga", 0.0028, 0.3352, 0.0541], ["N", 0.0, 0.5, 0.0679], ["N", 0.1667, 0.8333, 0.0679], ["N", 0.0, 0.0, 0.0679], ["N", 0.1667, 0.3333, 0.0679], ["N", 0.3333, 0.6667, 0.0679], ["N", 0.3333, 0.1667, 0.0679], ["N", 0.5, 0.5, 0.0679], ["N", 0.6667, 0.8333, 0.0679], ["N", 0.5, 0.0, 0.0679], ["N", 0.6667, 0.3333, 0.0679], ["N", 0.8333, 0.6667, 0.0679], ["N", 0.8333, 0.1667, 0.0679], ["Ga", 0.0, 0.5, 0.109], ["Ga", 0.1667, 0.8333, 0.109], ["Ga", 0.0, 0.0, 0.109], ["Ga", 0.1667, 0.3333, 0.109], ["Ga", 0.3333, 0.6667, 0.109], ["Ga", 0.3333, 0.1667, 0.109], ["Ga", 0.5, 0.5, 0.109], ["Ga", 0.6667, 0.8333, 0.109], ["Ga", 0.5, 0.0, 0.109], ["Ga", 0.6667, 0.3333, 0.109], ["Ga", 0.8333, 0.6667, 0.109], ["Ga", 0.8333, 0.1667, 0.109], ["N", 0.1667, 0.6667, 0.1224], ["N", 0.3333, 1.0, 0.1224], ["N", 0.1667, 0.1667, 0.1224], ["N", 0.3333, 0.5, 0.1224], ["N", 0.5, 0.8333, 0.1224], ["N", 0.5, 0.3333, 0.1224], ["N", 0.6667, 0.6667, 0.1224], ["N", 0.8333, 1.0, 0.1224], ["N", 0.6667, 0.1667, 0.1224], ["N", 0.8333, 0.5, 0.1224], ["N", 0.0, 0.8333, 0.1224], ["N", 1.0, 0.3333, 0.1224], ["Ga", 0.1667, 0.6667, 0.1635], ["Ga", 0.3333, 1.0, 0.1635], ["Ga", 0.1667, 0.1667, 0.1635], ["Ga", 0.3333, 0.5, 0.1635], ["Ga", 0.5, 0.8333, 0.1635], ["Ga", 0.5, 0.3333, 0.1635], ["Ga", 0.6667, 0.6667, 0.1635], ["Ga", 0.8333, 1.0, 0.1635], ["Ga", 0.6667, 0.1667, 0.1635], ["Ga", 0.8333, 0.5, 0.1635], ["Ga", 0.0, 0.8333, 0.1635], ["Ga", 1.0, 0.3333, 0.1635], ["N", 0.0, 0.5, 0.1769], ["N", 0.1667, 0.8333, 0.1769], ["N", 0.0, 0.0, 0.1769], ["N", 0.1667, 0.3333, 0.1769], ["N", 0.3333, 0.6667, 0.1769], ["N", 0.3333, 0.1667, 0.1769], ["N", 0.5, 0.5, 0.1769], ["N", 0.6667, 0.8333, 0.1769], ["N", 0.5, 0.0, 0.1769], ["N", 0.6667, 0.3333, 0.1769], ["N", 0.8333, 0.6667, 0.1769], ["N", 0.8333, 0.1667, 0.1769], ["Ga", 0.0, 0.5, 0.218], ["Ga", 0.1667, 0.8333, 0.218], ["Ga", 0.0, 0.0, 0.218], ["Ga", 0.1667, 0.3333, 0.218], ["Ga", 0.3333, 0.6667, 0.218], ["Ga", 0.3333, 0.1667, 0.218], ["Ga", 0.5, 0.5, 0.218], ["Ga", 0.6667, 0.8333, 0.218], ["Ga", 0.5, 0.0, 0.218], ["Ga", 0.6667, 0.3333, 0.218], ["Ga", 0.8333, 0.6667, 0.218], ["Ga", 0.8333, 0.1667, 0.218], ["N", 0.1667, 0.6667, 0.2314], ["N", 0.3333, 1.0, 0.2314], ["N", 0.1667, 0.1667, 0.2314], ["N", 0.3333, 0.5, 0.2314], ["N", 0.5, 0.8333, 0.2314], ["N", 0.5, 0.3333, 0.2314], ["N", 0.6667, 0.6667, 0.2314], ["N", 0.8333, 1.0, 0.2314], ["N", 0.6667, 0.1667, 0.2314], ["N", 0.8333, 0.5, 0.2314], ["N", 0.0, 0.8333, 0.2314], ["N", 1.0, 0.3333, 0.2314], ["H", 0.3333, 1.0, 0.2528], ["H", 0.1667, 0.1667, 0.2528], ["H", 0.3333, 0.5, 0.2528], ["H", 0.5, 0.8333, 0.2528], ["H", 0.6667, 0.6667, 0.2528], ["H", 0.6667, 0.1667, 0.2528], ["H", 0.8333, 0.5, 0.2528], ["H", 0.0, 0.8333, 0.2528], ["H", 1.0, 0.3333, 0.2528], ["B", 0.7939, 0.0613, 0.8467], ["B", 0.0633, 0.9826, 0.7481], ["O", 0.2608, 0.8423, 0.7349], ["Pr", 0.6697, 0.2084, 0.7314], ["O", 0.4225, 0.5903, 0.6675], ["O", 0.6342, 0.8454, 0.6373], ["B", 0.0636, 0.417, 0.8345], ["B", 0.3992, 0.1322, 0.6914], ["O", 0.4783, 0.9985, 0.6273], ["O", 0.2526, 0.2086, 0.9214], ["O", 0.9228, 0.5536, 0.803], ["O", 0.1323, 0.5522, 0.8249], ["O", 0.1641, 0.3466, 0.6264], ["Pr", 0.7201, 0.2621, 0.8073], ["B", 0.0525, 0.2179, 0.8608], ["O", 0.3375, 0.8541, 0.9215], ["B", 0.0825, 0.5551, 0.6507], ["B", 0.9939, 0.9366, 0.9359], ["O", 0.2131, 0.8083, 0.9629], ["O", 0.4198, 0.3496, 0.8528], ["O", 0.0168, 0.8206, 0.6592], ["B", 0.547, 0.9085, 0.8588], ["B", 0.9882, 0.9035, 0.641], ["O", 0.6061, 0.2986, 0.8451], ["O", 0.4043, 0.1946, 0.8169], ["O", 0.8864, 0.201, 0.7043], ["O", 0.2316, 0.2243, 0.7926], ["O", 0.3413, 0.2011, 0.9637], ["O", 0.775, 0.1009, 0.8219], ["O", 0.0197, 0.7608, 0.892], ["O", 0.0636, 0.6875, 0.7624], ["O", 0.1438, 0.2122, 0.8804], ["Pr", 0.8142, 0.6938, 0.7091], ["O", 0.2771, 0.1436, 0.6889], ["B", 0.9224, 0.7125, 0.9119], ["O", 0.419, 0.7261, 0.7159], ["B", 0.7621, 0.2641, 0.6394], ["O", 0.9772, 0.221, 0.6585], ["O", 0.8656, 0.2953, 0.7628], ["O", 0.4692, 0.5095, 0.6257], ["B", 0.0874, 0.3422, 0.6482], ["O", 0.5788, 0.9656, 0.7085], ["B", 0.5368, 0.6669, 0.9496], ["O", 0.4558, 0.9973, 0.9615], ["B", 0.1845, 0.7192, 0.7498], ["O", 0.1868, 0.8259, 0.6262], ["O", 0.8272, 0.592, 0.7617], ["Pr", 0.517, 0.2405, 0.9252], ["B", 0.6514, 0.3894, 0.6896], ["O", 0.8046, 0.5792, 0.9098], ["O", 0.3557, 0.654, 0.6269], ["O", 0.4749, 0.6608, 0.9241], ["O", 0.1131, 0.4628, 0.6631], ["O", 0.2911, 0.366, 0.6862], ["B", 0.5218, 0.6339, 0.9002], ["O", 0.6844, 0.963, 0.8638], ["O", 0.3782, 0.8744, 0.7909], ["B", 0.4981, 0.5323, 0.7354], ["B", 0.3792, 0.8848, 0.8194], ["B", 0.3444, 0.6308, 0.7379], ["O", 0.1241, 0.6804, 0.6653], ["O", 0.0038, 0.5228, 0.6271], ["B", 0.6875, 0.4875, 0.7606], ["O", 0.5096, 0.0679, 0.9014], ["O", 0.7253, 0.7994, 0.6797], ["B", 0.4714, 0.4402, 0.8738], ["B", 0.9945, 0.542, 0.8282], ["O", 0.6098, 0.549, 0.7504], ["B", 0.5129, 0.8607, 0.7268], ["B", 0.9838, 0.2901, 0.7627], ["B", 0.685, 0.5677, 0.9002], ["O", 0.2714, 0.6285, 0.9645], ["O", 0.9214, 0.1102, 0.8606], ["O", 0.8516, 0.8675, 0.6361], ["B", 0.1695, 0.9127, 0.8301], ["O", 0.0421, 0.2627, 0.7856], ["B", 0.736, 0.833, 0.6528], ["O", 0.4542, 0.8481, 0.8809], ["B", 0.4828, 0.2816, 0.8387], ["B", 0.4082, 0.4904, 0.6865], ["B", 0.2239, 0.2261, 0.6935], ["B", 0.4174, 0.0695, 0.6401], ["B", 0.2521, 0.2362, 0.9498], ["O", 0.2281, 0.6223, 0.7491], ["O", 0.3997, 0.0707, 0.7188], ["O", 0.6146, 0.7942, 0.9623], ["O", 0.665, 0.6793, 0.8988], ["B", 0.9419, 0.6074, 0.7768], ["O", 0.7393, 0.4408, 0.7116], ["O", 0.2709, 0.878, 0.8342], ["O", 0.082, 0.0051, 0.6246], ["O", 0.2035, 0.0213, 0.7468], ["O", 0.516, 0.5422, 0.961], ["B", 0.4112, 0.5764, 0.6382], ["O", 0.0565, 0.8534, 0.8472], ["O", 0.0172, 0.0033, 0.961], ["B", 0.1027, 0.1818, 0.7809], ["O", 0.0637, 0.3079, 0.7382], ["O", 0.9824, 0.6118, 0.8526], ["B", 0.884, 0.2263, 0.6764], ["O", 0.9659, 0.8768, 0.7328], ["O", 0.1873, 0.3008, 0.9609], ["O", 0.0298, 0.0647, 0.7646], ["O", 0.9342, 0.7927, 0.9354], ["O", 0.4984, 0.9072, 0.8324], ["O", 0.9248, 0.3866, 0.8355], ["O", 0.3899, 0.5424, 0.7465], ["O", 0.7872, 0.184, 0.623], ["B", 0.2721, 0.1434, 0.8065], ["O", 0.7075, 0.3484, 0.6285], ["B", 0.3451, 0.8926, 0.948], ["B", 0.1675, 0.6574, 0.9608], ["O", 0.1138, 0.3373, 0.8453], ["O", 0.4385, 0.5411, 0.8799], ["B", 0.4954, 0.9426, 0.7739], ["O", 0.1743, 0.0065, 0.811], ["O", 0.5184, 0.8583, 0.7555], ["O", 0.6925, 0.4836, 0.667], ["O", 0.398, 0.0364, 0.6687], ["O", 0.5728, 0.0815, 0.7728], ["O", 0.0291, 0.5694, 0.9634], ["B", 0.4402, 0.9282, 0.9006], ["B", 0.0192, 0.7362, 0.863], ["B", 0.282, 0.9766, 0.7336], ["O", 0.5724, 0.4364, 0.893], ["O", 0.77, 0.5907, 0.6238], ["Pr", 0.4457, 0.8363, 0.6672], ["O", 0.0277, 0.0131, 0.9116], ["O", 0.6668, 0.3189, 0.9606], ["O", 0.0892, 0.1718, 0.7031], ["B", 0.1334, 0.1421, 0.9038], ["O", 0.5366, 0.2615, 0.6894], ["O", 0.6379, 0.3548, 0.767], ["B", 0.7247, 0.4793, 0.6398], ["B", 0.0173, 0.2274, 0.7155], ["B", 0.1095, 0.7795, 0.6495], ["O", 0.7868, 0.2645, 0.668], ["O", 0.511, 0.5239, 0.7066], ["O", 0.3916, 0.1619, 0.6271]]}, "definitions": "The barrier for holes is the channel's valence edge less the insulator's, and that for electrons is the insulator's conduction edge less the channel's. By our own rule, the glass's valence edge passes over one filled level for every 20 anions, which in oxides usually puts it 0.2 to 0.7 eV under the highest, and with nitrogen can put it further. Its conduction edge passes over up to as many empty levels that are spread over fewer than ten atoms.", "run_times": ["r²SCAN and HSE06 on the channel's crystal in our DFT code (4 atoms): 11 s on 16 vCPUs (Intel Xeon).", "melt, quench and vibrations of the glass with PET-MAD, 6 runs (125 atoms): 2,729 to 3,702 s each on 4 vCPUs (AMD EPYC).", "r²SCAN relaxation of the glass in our DFT code, 6 runs (125 atoms): 337 to 1,354 s each on 16 vCPUs (Intel Xeon).", "levels of the glass in our DFT code, once with HSE06 and twice with dielectric-dependent PBE0, 6 runs (125 atoms): 328 to 942 s each on 16 vCPUs (Intel Xeon).", "melt and quench of the insulator on the channel with PET-MAD, 10 runs (307 atoms): 874 to 2,074 s each on 16 vCPUs (AMD EPYC, Intel Xeon).", "r²SCAN relaxation of the stack in our DFT code, 10 runs (397 atoms): 694 to 1,571 s each on 16 vCPUs (Intel Xeon)."]}